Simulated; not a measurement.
{"formula": "Sc3FeAl3Si2", "space_group": "P-62m", "property": "electric field gradients and quadrupole couplings", "method": {"name": "r²SCAN", "program": "dft", "known_error": "In our tests on 74 crystals, none a known magnet or with a U, 83 quadrupole couplings lay typically 10% from the measured ones, but small ones can be far off, and in four salts with nearly degenerate d orbitals Fe's Mössbauer splittings were mostly 1.6 to 3 times too large."}, "notes": ["The gradients are for atoms at rest. Vzz is the tensor's principal value of largest size. A coupling is the size of eQVzz/h, for the isotope's tabulated quadrupole moment Q (Stone, IAEA, INDC(NDS)-0833, 2021).", "The gradients are those of the magnetic state, whose order, uneven filling of the orbitals or slight distortion can give a site a gradient or an asymmetry that the structure's symmetry forbids. Where it makes a site's atoms differ, the largest is given. An NQR line leaves out the hyperfine field of that order, which would split it.", "The remaining notes are on the crystal's structure and ground state.", "r²SCAN can give a metal moments that are too large, or that the real one lacks, and can choose the wrong order."], "caution": "Some of these results are doubtful; see the notes after them.", "structure": {"cell": {"a": 6.581, "c": 3.992}, "sites": [["Sc", "3f", 0.4143, 0, 0], ["Fe", "1a", 0, 0, 0], ["Al", "3g", 0.7647, 0, 0.5], ["Si", "2d", "1/3", "2/3", 0.5]], "relaxed_in": "r²SCAN", "starting_structure": "a calculated one from the Open Quantum Materials Database"}, "values": {"sites": {"Sc": {"Vzz_1e21_V_per_m2": 1.08, "asymmetry": 0.38, "isotope": "45Sc", "quadrupole_coupling_size_MHz": 5.76, "highest_NQR_line_MHz": 1.22}, "Fe": {"Vzz_1e21_V_per_m2": -0.94, "asymmetry": 0.0}, "Al": {"Vzz_1e21_V_per_m2": -2.21, "asymmetry": 0.48, "Vzz_axis": "along c", "isotope": "27Al", "quadrupole_coupling_size_MHz": 7.82, "highest_NQR_line_MHz": 2.25}, "Si": {"Vzz_1e21_V_per_m2": -1.89, "asymmetry": 0.0}}}, "ground_state": {"method": "r²SCAN", "program": "dft", "energy_above_hull_meV_per_atom": 0, "magnetic_order": "antiferromagnetic"}, "notes_on_the_results": {"notes": ["By Löwdin's projections, Al's p orbital along the axis of Vzz holds 0.99 electrons, and the two across it 0.73 each on average. These counts move charge from anions to cations, so they compare only between sites with like neighbours, and to about 0.03 electron. In our tests such counts followed large changes of a gradient, but not always those of about 10%.", "At Sc, Fe and Si, a coarser mesh of k-points may change the gradient by up to a quarter, or by 0.04 × 10²¹ V/m² where it is small."]}, "run_times": {"this_property": ["r²SCAN single point with electric field gradients, 2 runs (18 atoms, spin-polarised): 38 s (448 k-points) and 40 s (800 k-points) on 16 vCPUs (AMD EPYC).", "r²SCAN single point (18 atoms, 448 k-points, spin-polarised): 43 s on 16 vCPUs (AMD EPYC).", "Together these used 32 vCPU-minutes."]}}